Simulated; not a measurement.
{"formula": "CuAsTe", "space_group": "C2/m", "property": "optical response and colour of a metal", "method": {"name": "r²SCAN", "program": "dft", "known_error": "In our tests on 21 metals, its reflectance near 633 nm missed the measured one by 4 percentage points in the median, but by 19 to 28 in copper, TiN and AuAl₂, and in an earlier test by 38 in VN."}, "notes": ["The spectrum is that of independent particles, without local fields or spin–orbit coupling. The free electrons' damping isn't calculated, but taken as 0.1 eV. The transitions between bands are smeared by 0.1 eV, and their lifetimes, which would smooth peaks and dips, are left out.", "A reflectance is a flat surface's at normal incidence, and the colour is that of its mirror reflection in daylight. They and ε are means over polarisations. The film is free-standing and has that mean ε, and the sunlight is AM1.5G. The sphere is far smaller than the wavelength, and a value for a range is a mean over photon energy.", "r²SCAN puts the filled d bands of Cu too high, so any transitions from them begin too low, in a true metal by some tenths of an eV.", "The lowest plasmon is taken as the first energy at which ε₁ rises through zero with an ε₂ under 2, or under 5 if that zero is sharp. The strongest peak of energy loss can lie far higher. Over 8 eV ε₁ often grazes zero, so the plasmon can be many eV wide, and another zero could have counted. Its energy hasn't been tested against measurement."], "caution": "The crystal's structure or ground state is in some doubt; see the notes after the results.", "values": {"unscreened_plasma_energy_of_free_electrons_eV": 2.93, "least_unscreened_plasma_energy_over_polarisations_eV": 1.54, "polarisation_of_plasmon_and_onset": "in the direction in which the crystal conducts best", "lowest_plasmon_eV": 16.49, "interband_onset_eV": null, "reflectance_percent": {"450 nm": 43, "550 nm": 47, "633 nm": 50, "650 nm": 51}, "permittivity_at_633_nm": {"ε1": 3.2, "ε2": 14}, "interband_ε2": {"0.5 eV": 23, "0.75 eV": 13, "1 eV": 16, "1.25 eV": 16, "1.5 eV": 16, "2 eV": 14, "3 eV": 9.0, "5 eV": 9.9}, "colour_CIELAB": {"L*": 74, "a*": 1, "b*": 5, "C*": 5}, "sunlight_absorbed_by_an_opaque_piece_percent": 52, "daylight_through_a_10_nm_film_percent": 33, "width_of_hyperbolic_range_eV": 0.32, "absorption_of_a_small_sphere_in_water_um2_per_um3": {"400 to 700 nm": 20, "700 to 1350 nm": 4.6}, "mean_interband_ε2_from_800_to_2500_nm": 16}, "structure": {"cell": {"a": 6.012, "b": 12.913, "c": 3.99, "beta": 109.35}, "sites": [["Cu", "4g", 0, 0.1562, 0], ["As", "4i", 0.1392, 0, 0.8136], ["Te", "4h", 0, 0.2802, 0.5]], "relaxed_in": "r²SCAN", "starting_structure": "a calculated one from the Alexandria database"}, "ground_state": {"method": "r²SCAN", "program": "dft", "energy_above_hull_meV_per_atom": 103, "magnetic_order": "none"}, "notes_on_the_results": {"notes": ["The free electrons' plasma energy is 2.93 eV (4.5 at 4° from a, 1.8 nearly perpendicular to the ab plane and 1.5 along b). The plasmon is given for light polarised in the direction in which the crystal conducts best. That polarisation's ε₁ first rises through zero at 2.08 eV, but with an ε₂ of 11 that is too damped to count as a plasmon. The lowest zero that is sharp, or has little loss, is the plasmon at 16.49 eV.", "Up to 8 eV, the mean ε₂ of the transitions between bands has local peaks of 17 at 1.6 eV and 10 at 5.0 eV. For light polarised in the direction in which the crystal conducts best, the ε₂ of the transitions between bands is already over 1 at 0.3 eV, the lowest energy that is looked at, so no onset is given. A clear window, in which it stays under 1 just above the plasmon, is looked for only where the plasmon lies under 5 eV.", "At 633 nm, by axis, ε is −5.6 + 9.8i nearly perpendicular to the bc plane, 0.93 + 23i along b and 14 + 10i at 3° from c. Depending on the polarisation, the reflectance runs from 40 to 56%, a contrast of 16 points.", "The absorption of a small sphere of it in water has no strong, clear peak between 0.5 and 5 eV, but rises to 45 μm² per μm³ by 5 eV. The sphere's plasmon needs ε₁ near −3.5 and a small ε₂.", "From 0.46 eV to 0.78 eV the crystal is hyperbolic: ε₁ is negative for one polarisation and positive for another, and in both larger in size than ε₂. The loss matters least at 0.68 eV, where ε is −43 + 36i along a and 19 + 6.4i along b. Its lower end is set by the positive ε₁, and just beyond it ε is 8.5 + 8.8i along b. Its upper end is set by the negative ε₁, and just beyond it ε is −26 + 27i along a.", "The remaining notes are on the crystal's structure and ground state.", "The crystal lies 103 meV per atom above another structure of this formula, one from the Materials Project in space group Pnma."]}, "run_times": {"this_property": ["r²SCAN single point with independent-particle optics (6 atoms, 432 k-points, 93 bands, k·p interpolation between the k-points): 2.2 min on 4 vCPUs (AMD EPYC)."]}}